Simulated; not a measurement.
{"formula": "Lu2WO6", "space_group": "P2/c", "property": "Bader charges", "method": {"name": "r²SCAN, with Bader's analysis of the density", "program": "our DFT code", "known_error": "In our tests on over 100 crystals, our DFT code's and VASP's mean charges of an element differed by 0.01 e in the median, and by about 0.3 e at most, in perchlorates, where our DFT code's match a calculation with all the electrons."}, "notes": ["Sites are numbered by element in the order of the structure's list, and are given only where an element's atoms differ by 0.05 e or more.", "A Bader charge is not an oxidation state: in a salt it's usually smaller, and in an alloy it also counts how the atoms share the space.", "Our own script averages the atoms' charges, and gives any maximum of the density on a bond between two like atoms of a non-metal or metalloid to those atoms.", "The values leave out spin–orbit coupling.", "The remaining notes are on the crystal's structure and ground state.", "In a wide-gap oxide of Ti, V, Nb, Ta, Mo or W, the gap in r²SCAN is typically 0 to 15% below the measured edge of absorption, by our tests.", "With spin–orbit coupling a gap in r²SCAN is usually too narrow, so it needn't be nearer the real one than the gap without."], "caution": "The crystal's structure or ground state is in some doubt; see the notes after the results.", "structure": {"cell": {"a": 7.536, "b": 5.258, "c": 11.195, "beta": 104.74}, "sites": [["Lu", "2e", 0, 0.1833, 0.25], ["Lu", "2f", 0.5, 0.2395, 0.25], ["Lu", "4g", 0.2962, 0.3167, 0.9213], ["W", "4g", 0.2213, 0.2439, 0.6132], ["O", "4g", 0.012, 0.1421, 0.8863], ["O", "4g", 0.1326, 0.3466, 0.4499], ["O", "4g", 0.2105, 0.4826, 0.229], ["O", "4g", 0.2894, 0.0362, 0.7744], ["O", "4g", 0.3476, 0.0332, 0.0696], ["O", "4g", 0.4396, 0.4588, 0.6041]], "relaxed_in": "r²SCAN", "starting_structure": "a measured one from the Crystallography Open Database"}, "values": {"mean_charges_e": {"Lu": 2.26, "W": 3.13, "O": -1.27}, "charges_of_unlike_sites_e": {"O1": -1.2, "O2": -1.21, "O3": -1.3, "O4": -1.34, "O5": -1.24, "O6": -1.35}, "mean_basin_volumes_Å3": {"Lu": 11.5, "W": 8.9, "O": 12.6}}, "ground_state": {"method": "r²SCAN", "program": "our DFT code", "energy_above_hull_meV_per_atom": 0, "magnetic_order": "none"}, "notes_on_the_results": {"notes": ["The remaining notes are on the crystal's structure and ground state.", "Learned potentials relaxed some other structures of this formula and put them higher, and DFT didn't calculate them, so one may still be lower.", "The ground state's band edges weren't searched for again with spin–orbit coupling, so its gap with that may be too wide."]}, "run_times": {"this_property": ["Our DFT code, r²SCAN single point with Bader charges (36 atoms, 96 k-points): 23 s on 16 vCPUs (AMD EPYC)."]}}